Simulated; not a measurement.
{"material": "amorphous As₁₂Te₈₈", "family": "selector and phase-change alloys", "design": {"base": "Te", "second": "As", "second_percent": 12, "third": null, "third_percent": 0, "fourth": null, "fourth_percent": 0}, "nominal_atomic_percent": {"As": 12.0, "Te": 88.0}, "method": "A learned potential (a NEP) made 4 melts of about 100 atoms at 1400 K. The DFT code then cooled them on r²SCAN+rVV10's own forces, from 1200 to 300 K at 14 K/ps under 0.3 GPa, at Γ, with large-core PAW datasets, a cutoff of 300 eV, a smearing of 0.15 eV, steps of 12 fs and a loose convergence of the electrons. It then relaxed the atoms and the volume at 0 K, with its usual datasets. The load was chosen to bring six trial glasses near their measured densities when a learned potential cooled them. So fast a quench leaves more disorder than a real glass has, and the composition may really crystallise or unmix. The DFT code calculated the cells in r²SCAN+rVV10 at Γ, without spin. A cell counts as relaxed if no force is over 0.15 eV/Å. A learned potential proposes how the ions follow a strain or a field, and directions in which it slides are pinned. That can leave one cell's modulus a fifth too high. The moduli are Voigt's averages, an upper bound. Neighbours are counted within 0.4 Å of the sum of their covalent radii but not across four-membered rings, and their means are over the atoms. The mean bond length averages each kind of bond's median. The formation energy is from the elements' crystals, in the same build and at the same cutoff but on their own k-meshes, with no correction. The electrons' responses are plain r²SCAN's. ε∞ and the Born charges are by perturbation theory, on a shifted 2×2×2 mesh. The spectrum is the DFT code's, of independent electrons on a 2×2×2 mesh, with the empty bands raised by HSE06's shift. Tauc's line is fitted where α is 100,000 to 400,000 per cm. The index is at 1550 nm, from that spectrum alone. The index leaves out the defects' absorption, below the Tauc gap or under 0.25 eV in r²SCAN. From that cut up to the foot of the range of Tauc's fit, or to 0.2 eV above the cut if that is higher, ε₂ is capped by a curve of Tauc's form, (1 − cut/E)², which is scaled to meet the spectrum there, so that ε₂ falls to zero with no step. That shape is a choice. The index's standard error holds the cut and the cap still. A nearly gapless cell's index can be a fifth from the others'. In plain r²SCAN the mean gap of the cells is 0.66 eV at Γ, but 0.39 eV on the spectrum's mesh, so a gap at Γ can overstate a cell's band gap.", "check_against_measurements": "None of these values has been checked against measurements.", "density_g_per_cm3": {"mean": 5.566, "standard_error": 0.035, "cells": 4}, "youngs_modulus_gpa": null, "refractive_index": {"mean": 4.658, "standard_error": 0.151, "cells": 4}, "static_dielectric_constant": {"mean": 30.749, "standard_error": 2.267, "cells": 4}, "tauc_gap_ev": {"mean": 0.694, "standard_error": 0.051, "cells": 4}, "mean_coordination": {"mean": 2.245, "standard_error": 0.035, "cells": 4}, "mean_bond_length_angstrom": {"mean": 2.76, "standard_error": 0.006, "cells": 4}, "formation_energy_ev_per_atom": {"mean": 0.114, "standard_error": 0.001, "cells": 4}, "reuss_lower_bound_on_youngs_modulus_gpa": null, "neighbours": {"As": {"As": {"number": 0.167, "median_distance_angstrom": 2.509}, "Te": {"number": 2.833, "median_distance_angstrom": 2.644}}, "Te": {"As": {"number": 0.386, "median_distance_angstrom": 2.644}, "Te": {"number": 1.756, "median_distance_angstrom": 2.814}}}, "spectrum": {"note": "Near and below the gap it includes the defect states that so fast a quench leaves. There one cell's transition can dominate, and so coarse a mesh can exaggerate it.", "photon_energy_ev": [0.2, 0.7, 1.2, 1.7, 2.2, 2.7, 3.2, 3.7], "epsilon_2": [0.0, 2.051, 9.368, 17.498, 20.387, 19.065, 15.481, 11.907]}, "each_cells_hse06_gap_between_levels_at_gamma_ev": [0.825, 0.951, 0.959, 1.065], "hse06_shift_of_the_spectrum_ev": 0.328, "each_cells_refractive_index": [4.897, 4.91, 4.509, 4.291], "notes_on_the_results": {"why_null": "Values of youngs_modulus_gpa and reuss_lower_bound_on_youngs_modulus_gpa that aren't known to be sound are left out.", "remarks": ["HSE06's highest filled and lowest empty levels at Γ may be a defect's.", "HSE06's shift is how much further apart it puts the six levels on each side of the gap, on average, than r²SCAN does.", "Tauc's line is fitted to the cells' mean r²SCAN spectrum of independent electrons, raised by HSE06's shift, where α is 100,000 to 400,000 cm⁻¹.", "The cells that have a spectrum have a mean density of 5.566 g/cm³.", "These cells' mean spectrum absorbs at the index's wavelength (α is about 30,000 cm⁻¹, before any cap), so that figure is the real part.", "The index depends on the place and the shape of its cut. With a linear ramp from 0.2 eV below the cut to 0.2 eV above it, in place of the cap, it would be 4.751."]}, "run_times": ["melt and quench on a learned NEP in LAMMPS, and an anneal on PET-MAD-S 1.6, of which only 4 hot melts are used here, 6 runs (100 atoms): 1,246 to 1,513 s each on 4 vCPUs (AMD EPYC).", "r²SCAN+rVV10 dynamics in the DFT code, for one of a quench's four stages, 16 runs (100 atoms): 148 to 219 s each on one H100.", "r²SCAN+rVV10 relaxation, 4 runs (100 atoms): 381 to 609 s each on 8 vCPUs (Intel Xeon).", "r²SCAN optical spectrum and HSE06 levels in the DFT code, 4 runs (100 atoms): 209 to 412 s each on 16 vCPUs (AMD EPYC, Intel Xeon).", "r²SCAN+rVV10 elastic constants in the DFT code, with the ions' moves proposed by the learned potential PET-MAD-S 1.6, 4 runs (100 atoms): 229 to 454 s each on 16 vCPUs (AMD EPYC, Intel Xeon).", "r²SCAN response to a field in the DFT code, 4 runs (100 atoms): 38 to 50 s each on one H100.", "r²SCAN+rVV10 force constants in the DFT code, along moves proposed by the learned potential PET-MAD-S 1.6, 4 runs (100 atoms): 164 to 292 s each on 16 vCPUs (AMD EPYC, Intel Xeon)."]}